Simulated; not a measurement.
{"formula": "Au3In2Sn", "space_group": "Immm", "property": "plasma frequency and Fermi velocity", "method": {"name": "r²SCAN", "program": "The DFT code and BoltzTraP2 26.3.1", "known_error": "In our tests on 28 metals, its plasma frequencies missed the measured ones by 13% in the median and were mostly too high, most of all in the magnets Fe and FeSn, at 1.7 and 2.6 times the measured."}, "notes": ["The sums over the Fermi surface are at 300 K, without spin–orbit coupling. The plasma frequency is Drude's, unscreened. All electrons are taken to have one mean free path λ, which isn't calculated. Correlations that make electrons heavier are left out."], "caution": "Some of these results are doubtful; see the notes after them.", "values": {"plasma_frequency_eV": 8.52, "rms_fermi_velocity_1e5_m_per_s": 13.1, "resistivity_times_mean_free_path_1e-16_ohm_m2": 9.2, "lowest_plasma_frequency_eV": 8.29, "highest_plasma_frequency_eV": 8.7, "resistivity_times_mean_free_path_along_best_axis_1e-16_ohm_m2": 8.81, "resistivity_times_mean_free_path_along_worst_axis_1e-16_ohm_m2": 9.84}, "structure": {"cell": {"a": 3.957, "b": 5.692, "c": 12.228}, "sites": [["Au", "2a", 0, 0, 0], ["Au", "4i", 0, 0, 0.3335], ["In", "4j", 0.5, 0, 0.167], ["Sn", "2d", 0.5, 0, 0.5]], "relaxed_in": "r²SCAN", "starting_structure": "a calculated one from the Alexandria database"}, "ground_state": {"method": "r²SCAN", "program": "dft", "energy_above_hull_meV_per_atom": 60, "magnetic_order": "none"}, "notes_on_the_results": {"notes": ["The plasma frequency is 8.70 eV along a, 8.57 along c and 8.29 along b, with a root mean square of 8.52. On their own k-mesh, these sums have 0.37 states per eV and atom at the Fermi level.", "The resistivity times λ is 8.81 × 10⁻¹⁶ Ω m² along a, 9.02 along c and 9.84 along b, with a harmonic mean of 9.20.", "A check of the slopes at some points suggests that the interpolation makes the plasma frequency about 3% too low."]}, "run_times": {"this_property": ["r²SCAN single point with band energies (6 atoms, 320 k-points, bands at 98 k-points): 22 s on 4 vCPUs (Intel Xeon).", "r²SCAN single point with band energies, 22 runs (6 atoms, 320 k-points): from 8 s (bands at 639 k-points) to 76 s (bands at 1,633 k-points) on 16 vCPUs, summing to 7.9 min.", "BoltzTraP2, band interpolation and Boltzmann transport, 4 runs (6 atoms, 6 bands): from 10 s (249 irreducible k-points) to 23 s (1,734 irreducible k-points) on 4 vCPUs (AMD EPYC), summing to 58 s.", "BoltzTraP2, band interpolation and Boltzmann transport, 2 runs (6 atoms, 6 bands): 94 s (5,117 irreducible k-points) and 18 min (14,700 irreducible k-points) on 32 vCPUs (AMD EPYC).", "Together these used 13 vCPU-hours."]}}